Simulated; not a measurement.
{"formula": "TiRuAl2", "space_group": "F-43m", "property": "relaxed structure and formation energy", "method": {"name": "r²SCAN", "program": "dft", "known_error": "On alloys and other crystals with few anions or none in our tests, it missed measured formation enthalpies by 0.05 eV per atom and volumes by 1.5% on average. Its competing phases and elements may have used any of our builds. Put on one zero, their energies agreed within 0.13 meV per atom in nine of ten, but about one magnetic run in fifty ended in another state."}, "notes": ["A learned potential took the relaxation's first steps, and DFT finished it. No distortion of lower symmetry was looked for, except any that an order of spins or orbitals brings, so the crystal may be unstable against one.", "The hull is built from a list of measured and predicted phases of these elements, in the same method. Most of those were relaxed by a learned potential and then loosely by DFT, which in a few left the potential's cell as it was.", "In our tests the cohesive energies of 22 transition metals missed by 0.4 eV per atom on average, and a compound carries its elements' errors in proportion.", "A label such as Al1 counts that element's sites, in the structure's order.", "The formation energy is relative to ω-Ti (lower in r²SCAN than its usual form), hcp Ru and fcc Al.", "Our list of phases has no other structure of this formula, so none was compared.", "In an intermetallic compound, boride, carbide or silicide of a transition metal, the gap in r²SCAN can be too wide as well as too narrow."], "caution": "Some of these results are doubtful; see the notes after them.", "structure": {"cell": {"a": 6.117}, "sites": [["Ti", "4a", 0, 0, 0], ["Ru", "4c", 0.25, 0.25, 0.25], ["Al", "4b", 0.5, 0.5, 0.5], ["Al", "4d", 0.75, 0.75, 0.75]], "relaxed_in": "r²SCAN", "before_relaxation": {"source": "a calculated one from the Open Quantum Materials Database", "space_group": "F-43m", "cell": {"a": 6.151}, "sites": [["Ti", "4a", 0, 0, 0], ["Ru", "4c", 0.25, 0.25, 0.25], ["Al", "4b", 0.5, 0.5, 0.5], ["Al", "4d", 0.75, 0.75, 0.75]]}}, "values": {"formation_energy_eV_per_atom": -0.629, "energy_above_hull_meV_per_atom": 67, "cohesive_energy_eV_per_atom": 5.17, "band_gap_eV": 0.62, "gap_is_direct": true, "least_direct_gap_eV": 0.62, "density_g_per_cm3": 5.89, "volume_Å3_per_atom": 14.31, "magnetic_order": "none", "dimensions_of_bonding": 3, "is_polar": false, "nearest_neighbours_Å": {"Ru–Al": 2.65, "Ti–Al": 2.65, "Ti–Ru": 2.65}, "neighbours": {"Ti": "4 Ru at 2.65 Å and 10 Al (4 at 2.65 and 6 at 3.06 Å)", "Ru": "10 Al (4 at 2.65 and 6 at 3.06 Å) and 4 Ti at 2.65 Å", "Al1": "4 Ru at 2.65 Å, 4 Al at 2.65 Å and 6 Ti at 3.06 Å", "Al2": "4 Ti at 2.65 Å, 4 Al at 2.65 Å and 6 Ru at 3.06 Å"}, "lowest_mixture_of_other_formulas": [{"formula": "TiRu2Al2", "space_group": "I4/mmm", "share_of_atoms": 0.625, "formation_energy_eV_per_atom": -0.831, "structure_is_from": "our own calculations"}, {"formula": "TiAl2", "space_group": "I4_1/amd", "share_of_atoms": 0.375, "formation_energy_eV_per_atom": -0.471, "structure_is_from": "the Materials Project"}], "energy_above_that_mixture_meV_per_atom": 67}, "notes_on_the_results": {"notes": ["With a gap as narrow as this crystal's, r²SCAN can put the wrong valley lowest, as it does in Ge.", "No moments survive from a start with parallel spins.", "The band gap is direct, at L."]}, "run_times": {"relaxation_and_ground_state": ["The learned potential PET-MAD, first guess at the structure, which DFT may not use (4 atoms): 9 s on 4 vCPUs (AMD EPYC).", "r²SCAN single point, 3 runs (4 atoms): from 3 s (9×9×9 k-mesh) to 5 s (864 k-points) on 4 vCPUs (AMD EPYC), summing to 12 s.", "r²SCAN relaxation (4 atoms, 7×7×7 k-mesh, 5 steps): 7 s on 4 vCPUs (AMD EPYC).", "r²SCAN single point with band energies, 2 runs (4 atoms, 7×7×7 k-mesh): 4 s (bands at 85 k-points) and 4 s (bands at 17 k-points) on 4 vCPUs (AMD EPYC).", "Together these used 2.4 vCPU-minutes."]}}